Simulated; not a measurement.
{"formula": "Hg2Cd2ZnTe5", "space_group": "I-4m2", "property": "surface energy and band edges", "of": {"face": "(0 0 1)", "terminations": ["half a plane of Hg, with Te at 1.67 Å and Hg at 3.33 Å beneath it as cut", "half a plane of Hg, with Te at 1.67 Å and Cd at 3.34 Å beneath it as cut"]}, "method": {"name": "r²SCAN+rVV10 on a slab, with HSE06 for the band edges that are marked so", "program": "dft", "known_error": "In our tests on ten faces, ionisation energies were on average 0.4 eV off in HSE06 and 0.8 in r²SCAN, and up to 1.1 and 1.7 too low (MgO), and seven faces' affinities 0.3 and 0.4 eV off on average, and up to 0.9 and 1.2; the surface energy is untested."}, "notes": ["The cut leaves half of one plane on each side, and a face that ends in a whole plane can have very different values.", "The cut breaks 9.7 Hg–Te (2.81 to 2.82 Å) bonds per nm², for the two new faces together.", "The slab's two sides differ, so its energy and stress are their means, and any pair of numbers is in the order of the terminations.", "The slab is bare and stoichiometric. A learned potential (PET-OMat) chose its cut and starting positions, from which r²SCAN+rVV10 relaxed it, with its middle held. A reconstruction may have been missed.", "The remaining notes are on the crystal's structure and ground state.", "The ground state's two gaps alone don't show whether spin–orbit coupling has inverted the bands.", "With spin–orbit coupling a gap in r²SCAN+rVV10 is usually too narrow, unless the bands are inverted, so it needn't be nearer the real one than the gap without."], "caution": "Some of these results are doubtful; see the notes after them.", "values": {"mean_surface_energy_J_per_m2": 0.23, "ionisation_energy_eV": [4.99, 5.03], "electron_affinity_eV": [4.53, 4.57], "ionisation_energy_hse06_eV": [5.18, 5.22], "electron_affinity_hse06_eV": [4.3, 4.35], "mean_tensile_surface_stress_averaged_over_directions_N_per_m": 0.3, "outer_atoms_move_out_from_slab_middle_A": [{"Hg": -1.44}, {"Hg": -1.46}]}, "structure": {"cell": {"a": 4.536, "c": 32.356}, "sites": [["Hg", "4e", 0, 0, 0.1985], ["Cd", "4e", 0, 0, 0.4046], ["Zn", "2a", 0, 0, 0], ["Te", "2c", 0, 0.5, 0.25], ["Te", "4f", 0, 0.5, 0.0438], ["Te", "4f", 0, 0.5, 0.6467]], "relaxed_in": "r²SCAN+rVV10", "starting_structure": "a calculated one, made by putting other elements into a structure from the Materials Project or the Crystallography Open Database and relaxing it with the learned potential PET-OMat", "slab": {"atoms": 40, "thickness_A": 32.4, "surface_cell": {"a": 6.41, "b": 6.41, "gamma": 90.0}}}, "ground_state": {"method": "r²SCAN+rVV10", "program": "dft", "energy_above_hull_meV_per_atom": 11, "magnetic_order": "none"}, "notes_on_the_results": {"notes": ["Relaxing moves Hg atoms by up to 1.5 Å, so the values are of a face that has rearranged, and may no longer end as it was cut.", "The values leave out spin–orbit coupling, which takes the crystal's gap from 0.46 to 0.22 eV, and can move both band edges. If it inverts the bands, the real face may have states that cross the gap.", "The remaining notes are on the crystal's structure and ground state.", "In r²SCAN+rVV10, a gap as narrow as this crystal's is often half the real one, or less."]}, "run_times": {"this_property": ["The learned potential PET-OMat, first guess at the structure, which DFT may not use (10 atoms): 8 s on 4 vCPUs (AMD EPYC).", "The learned potential PET-OMat, screening and relaxations of candidate slabs, 4 runs (at most 128 atoms): from 45 s (1 face) to 5.9 min (14 faces) on 16 vCPUs, summing to 8.7 min.", "r²SCAN+rVV10 single point, 13 runs: from 26 s (50 atoms, 3 k-points, cell with vacuum) to 3.8 min (50 atoms, 48 k-points, cell with vacuum) on 16 vCPUs (AMD EPYC), summing to 21 min.", "r²SCAN+rVV10 single point (20 atoms, 9 k-points, cell with vacuum): 33 s on 4 vCPUs (AMD EPYC).", "r²SCAN+rVV10 single point, 5 runs: from 46 s (10 atoms, 150 k-points) to 2.0 min (50 atoms, 7 k-points, cell with vacuum) on 4 vCPUs, summing to 6.3 min.", "r²SCAN+rVV10 single point (20 atoms, 25 k-points, cell with vacuum): 21 s on 16 vCPUs (AMD EPYC).", "r²SCAN+rVV10 single point (50 atoms, 10 k-points, cell with vacuum): 5 s on one H100 GPU.", "r²SCAN+rVV10 relaxation in a fixed cell (20 atoms, 16 k-points, cell with vacuum, 4 steps): 1.7 min on 4 vCPUs (Intel Xeon 6975P-C).", "r²SCAN+rVV10 relaxation in a fixed cell, 2 runs (50 atoms, cell with vacuum): 6 s (5 k-points, 4 steps) and 6 s (4 k-points, 6 steps) on one H100 GPU.", "r²SCAN+rVV10 relaxation in a fixed cell, 3 runs (cell with vacuum): from 62 s (40 atoms, 16 k-points, 5 steps) to 2.5 min (80 atoms, 5 k-points, 6 steps) on 16 vCPUs (AMD EPYC), summing to 5.8 min.", "r²SCAN+rVV10 single point with band energies, 3 runs (cell with vacuum): from 60 s (40 atoms, 25 k-points, bands at 13 k-points) to 4.9 min (80 atoms, 10 k-points, bands at 10 k-points) on 16 vCPUs (AMD EPYC), summing to 10 min.", "r²SCAN+rVV10 single point with band energies, 2 runs (10 atoms, bands at 1 k-point): 12 s (49 k-points) and 14 s (81 k-points) on 4 vCPUs (AMD EPYC).", "HSE06 single point with band energies (10 atoms, 49 k-points, bands at 1 k-point): 37 s on 16 vCPUs (AMD EPYC).", "HSE06 single point, 3 runs (cell with vacuum): from 70 s (20 atoms, 9 k-points) to 4.6 min (50 atoms, 4 k-points) on 16 vCPUs (AMD EPYC), summing to 10 min.", "Together these used 16 vCPU-hours and 17 s of an H100.", "These runs were for 5 cuts of its faces together."]}}